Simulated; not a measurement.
{"formula": "BaInMoF6", "space_group": "P-3", "property": "lattice thermal conductivity", "of": {"temperature_K": 300}, "method": {"name": "harmonic phonons by finite displacements in r²SCAN+U", "program": "Our DFT code for the forces and phonopy 4.13 for the interpolation, with our own scripts for the force constants and sums", "known_error": "In our tests of r²SCAN, 11 of 136 crystals with a measured structure had an imaginary mode, and in 7 crystals whose lowest mode was at 20i to 73i cm⁻¹, VASP's lay within 9 cm⁻¹ of it."}, "notes": ["The remaining notes are on the crystal's structure and ground state.", "The gap in r²SCAN+U may be too narrow, but a U on Mo or W can also open a gap in a crystal that is really a metal.", "r²SCAN+U can choose the wrong magnetic order, or give one to a crystal that really has none."], "caution": "The crystal's structure or ground state is in some doubt; see the notes after the results.", "values": {"conductivity_W_per_m_K": null}, "structure": {"cell": {"a": 6.639, "c": 8.344}, "sites": [["Ba", "2d", "1/3", "2/3", 0.1918], ["In", "1a", 0, 0, 0], ["In", "1b", 0, 0, 0.5], ["Mo", "2d", "1/3", "2/3", 0.749], ["F", "6g", 0.0422, 0.3982, 0.6405], ["F", "6g", 0.0895, 0.6812, 0.8955]], "relaxed_in": "r²SCAN+U (U = 2.7 eV on Mo)", "starting_structure": "a calculated one from the Alexandria database"}, "ground_state": {"method": "r²SCAN+U", "program": "our DFT code", "energy_above_hull_meV_per_atom": 111, "magnetic_order": "antiferromagnetic", "kind_of_order_is_decided_in_this_method": false}, "notes_on_the_results": {"notes": ["No conductivity was calculated, since the Boltzmann equation needs every phonon to be real.", "There are imaginary modes at 4 of the 4 wavevectors that were calculated. The lowest calculated mode is 28i cm⁻¹ at M. It has 44% of its kinetic energy on In, 24% on F, 17% on Ba and 16% on Mo. In moves furthest. So the crystal would distort at 0 K, unless zero-point motion prevents it. Heat can make such a structure stable, which harmonic phonons can't show.", "The remaining notes are on the crystal's structure and ground state.", "The crystal's relaxation began in space group P-31c with 18 atoms in the primitive cell, and didn't keep that symmetry.", "The lowest calculated mixture of competing phases rests on the fitted energy of Mo, with which that metal's compounds are usually off by 0.1 eV for each of its atoms, and seldom by over 0.3. Alloys and other metal-rich compounds of Mo are left out in r²SCAN+U, and one of them might lower the mixture.", "The magnetic order is undecided, since the lowest states are too close to rank with confidence.", "The gap depends on the order: in r²SCAN+U and on the same k-points, another state, with a net moment of 3.0 μB per formula unit, has a gap that is 0.16 eV narrower."]}, "run_times": {"this_property": ["Our DFT code, r²SCAN+U single point, 87 runs (spin-polarised): from 14 s (18 atoms, 4×4×4 k-mesh) to 60 s (36 atoms, 32 k-points) on 16 vCPUs (AMD EPYC), summing to 60 min.", "Our DFT code, PBEsol+U single point, 2 runs (spin-polarised): 10 s (18 atoms, 150 k-points) and 15 s (36 atoms, 32 k-points) on 16 vCPUs (AMD EPYC).", "Our DFT code, PBEsol+U relaxation, 2 runs (36 atoms, spin-polarised): 31 s (75 k-points, 2 steps) and 35 s (32 k-points, 8 steps) on 16 vCPUs (AMD EPYC).", "Our DFT code, PBEsol+U single point with band energies, 3 runs (18 atoms, 150 k-points, spin-polarised): from 20 s (bands at 10 k-points) to 23 s (bands at 39 k-points) on 16 vCPUs (AMD EPYC), summing to 63 s.", "Our DFT code, PBEsol+U DFPT permittivity and Born charges with their ground state (18 atoms, 4×4×4 k-mesh, further k-points of its own for the field's response, spin-polarised): 49 s on 16 vCPUs (AMD EPYC).", "phonopy, phonon spectrum and thermal properties from given force constants (18 atoms): 7 s on 4 vCPUs (AMD EPYC).", "phonopy, phonon density of states from given force constants (18 atoms): 4 s on 4 vCPUs (AMD EPYC).", "Together these used 17 vCPU-hours."]}}